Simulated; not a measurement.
{"formula": "BaRh2Ge4S6", "space_group": "Pbca", "property": "point defect", "of": {"defect": "Rh vacancy"}, "method": {"name": "r²SCAN supercell at one k-point, searched from several starting structures in PBEsol, corrected for its size, and set against HSE06's band edges", "program": "VASP 6.6.1, with our DFT code for the band edges and the permittivity, and pydefect 0.10.1 for the correction"}, "notes": ["Charges from +3 to −3 were calculated, in a supercell of 104 atoms whose images lie 8.4 Å apart. There, at one mean-value k-point, away from Γ, VASP relaxed 21 defect structures with PBEsol, and then, with r²SCAN, the best at each charge that the defect held. A relaxation stops, often at its first step in the second functional, once it is predicted to gain under 4 meV more in the first or 8 meV in the second, and that gain is counted. One that runs out of steps may have up to 50 meV left. The size correction (after Kumagai and Oba) uses a static permittivity of 16.2 to 18.6 by axis.", "The remaining notes are on the crystal's structure and ground state.", "The gap in r²SCAN is typically 20 to 30% too narrow, by our tests."], "caution": "Some of these results are doubtful; see the notes after them.", "structure": {"cell": {"a": 5.93, "b": 29.333, "c": 5.989}, "sites": [["Ba", "4a", 0, 0, 0], ["Rh", "8c", 0.0126, 0.2005, 0.4953], ["Ge", "8c", 0.0815, 0.6234, 0.9187], ["Ge", "8c", 0.1101, 0.6841, 0.3799], ["S", "8c", 0.0041, 0.5516, 0.0044], ["S", "8c", 0.0119, 0.1135, 0.9625], ["S", "8c", 0.1258, 0.2233, 0.8813]], "relaxed_in": "r²SCAN", "starting_structure": "a measured one from the Crystallography Open Database"}, "values": {"host_band_gap_eV": 2.06, "stable_charges": [1, 0, -1, -2, -3], "transition_levels": [{"charges": "+1/0", "above_valence_band_eV": 0.88, "below_conduction_band_eV": 1.18}, {"charges": "0/-1", "above_valence_band_eV": 0.93, "below_conduction_band_eV": 1.13}, {"charges": "-1/-2", "above_valence_band_eV": 1.45, "below_conduction_band_eV": 0.61}, {"charges": "-2/-3", "above_valence_band_eV": 1.53, "below_conduction_band_eV": 0.53}], "formation_energy_with_fermi_level_at_valence_band_top_eV": {"+1": 1.62, "0": 2.5, "-1": 3.43, "-2": 4.88, "-3": 6.41}, "formation_energy_with_fermi_level_in_mid_gap_eV": 2.4, "growth_for_these_energies": {"favours_the_defect": "most", "chemical_potentials_from_elements_at_0_K_eV": {"Rh": -1.5}, "in_equilibrium_with": ["the phases into which the crystal would decompose, in its place", "elemental Ge", "solid BaGeS₃ from the Materials Project", "solid Rh₂Ge₃S₃ from the Materials Project", "solid BaGe₂S₅ from the Materials Project"]}, "opposite_growth": {"chemical_potentials_from_elements_at_0_K_eV": {"Rh": -0.99}, "in_equilibrium_with": ["the phases into which the crystal would decompose, in its place", "solid BaGeS₃ from the Materials Project", "solid Rh₂Ge₃S₃ from the Materials Project", "solid Rh₂S₃ from the Materials Project", "solid Ba₂GeS₄ (structure by analogy)"], "adds_to_formation_energy_eV": 0.5}, "unpaired_electrons": {"+1": 0, "0": 1, "-1": null, "-2": 1, "-3": 0}, "capture_of_a_carrier": {"charge_before": 0, "captures": "electron", "zero_phonon_line_eV": 1.13, "relaxation_energy_eV": 0.29, "mean_phonon_energy_meV": 25, "huang_rhys_factor": 11.6, "classical_barrier_to_nonradiative_capture_eV": 0.59, "emission_peak_if_radiative_eV": 0.83, "emission_width_at_300_K_eV": 0.3}}, "ground_state": {"method": "r²SCAN", "program": "our DFT code", "energy_above_hull_meV_per_atom": 13, "magnetic_order": "none"}, "notes_on_the_results": {"notes": ["Aligned by the mean electrostatic potential, HSE06's valence-band top lies 0.27 eV below r²SCAN's, and its conduction-band bottom 0.20 eV above r²SCAN's, whose gap is 1.59 eV with the supercell's settings. Unless it is said below, a deep level stays put while those edges move, so its depth changes by that edge's shift.", "At a charge of +1, its 3 nearest Ge (at first 2.39 to 2.41 Å away) move about 0.1 Å outwards, and its 3 nearest S (at first 2.43 to 2.50 Å away) move about 0.05 Å outwards, and two Ge have formed a bond of 2.85 Å. At a charge of 0, with one unpaired electron and 64% of the atoms' spin on three Ge, one Rh and three S, its 3 nearest Ge (at first 2.39 to 2.41 Å away) move by under 0.05 Å on average, and its 3 nearest S (at first 2.43 to 2.50 Å away) move about 0.05 Å outwards. At a charge of −1, its 3 nearest Ge (at first 2.39 to 2.41 Å away) move by up to 0.1 Å outwards and 0.2 Å inwards, and its 3 nearest S (at first 2.43 to 2.50 Å away) move about 0.05 Å outwards. At a charge of −2, with one unpaired electron and 57% of the atoms' spin on two Ge and two Rh, its 3 nearest Ge (at first 2.39 to 2.41 Å away) move about 0.1 Å inwards, and its 3 nearest S (at first 2.43 to 2.50 Å away) move about 0.05 Å outwards. At a charge of −3, its 3 nearest Ge (at first 2.39 to 2.41 Å away) move by up to 0.3 Å inwards, and its 3 nearest S (at first 2.43 to 2.50 Å away) move about 0.05 Å outwards, and two Ge have formed a bond of 2.76 Å.", "These energies put the crystal 13 meV per atom above its competing phases of other formulas, which is within the functional's error, so it is taken as level with them, which narrows the chemical potentials' range or fixes them.", "At a charge of 0 the defect can capture an electron from the conduction-band bottom, which frees 1.13 eV. The atoms then move, by 4.3 amu^½ Å in mass-weighted distance, and give 0.29 eV to phonons, so the emission peaks at 0.83 eV. By the forces that set off that motion, the phonons' mean energy is 25 meV, and so the Huang–Rhys factor is 12. That makes the band 0.20 eV wide at half its height in the cold, and 0.30 eV at 300 K. The two states' parabolas cross 0.59 eV up, which is the classical barrier to capture without light. Any error in HSE06's gap passes into these energies. Stiff modes rule the phonons' mean energy, so the Huang–Rhys factor is a lower bound. In our tests in GaN, this method's emission peaks were 0.15 to 0.9 eV too low.", "The spin isn't settled, since with two unpaired electrons the charge of −1 lies only about 0.12 eV higher than with none. Not every starting structure settled in the search for a distortion that traps a hole at a charge of −1, so a lower state at a charge of 0 may have been missed.", "These further numbers aren't settled. At a charge of 0 the search for a trapped hole found one that is bound by 0.80 eV, but its level reached the gap's other edge, where this method can't follow it. The distortion that traps the hole costs 0.24 eV, so that its light would peak at 1.02 eV.", "The charges 0 and −2 are stable by 0.04 eV at most, which is within this method's error, so they may not all be stable. Each charge's spin was chosen at a k-point that splits degenerate levels, and in PBEsol unless another came close there, so a higher one may be the true one."], "on_the_method": {"known_error": "This sort of defect wasn't checked systematically, but donors' levels deeper than 0.1 eV were 0.4 eV from measured ones on average, and anion vacancies' 0.6 eV; formation energies were 0.5 eV off for Schottky and Frenkel pairs, nearly all in halides, and a like calculation of neutral oxygen vacancies was 0.8 eV off."}}, "run_times": {"this_property": ["Our DFT code, r²SCAN single point (52 atoms, 18 k-points): 15 s on 16 vCPUs (AMD EPYC).", "Our DFT code, HSE06 single point with band energies (52 atoms, 9 k-points, bands at 2 k-points): 5.7 min on 32 vCPUs (AMD EPYC).", "Our DFT code, r²SCAN single point with band energies (52 atoms, 25 k-points, bands at 4 k-points): 20 s on 16 vCPUs (AMD EPYC).", "Our DFT code, r²SCAN DFPT Γ-point phonons, permittivity and Born charges with their ground state (52 atoms, 25 k-points, further k-points of its own for the field's response): 12 min on 16 vCPUs (AMD EPYC).", "pydefect, finite-size charge corrections, 44 runs: 2 to 9 s each on 4 vCPUs (AMD EPYC), summing to 2.8 min.", "Its runs, timed or not, include those on the perfect crystal, and any on an element, but not those behind its hull of competing phases."]}}